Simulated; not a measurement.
{"material": "amorphous SiO₂/largely crystalline HfO₂ with an oxide layer of 75% Ti and 25% Hg", "family": "dipole layers between amorphous silica and largely crystalline hafnia", "design": {"dopant": "Ti", "codopant": "Hg", "share": 25}, "added_cations_1e14_per_cm2": {"Hg": 1.81, "Ti": 5.44}, "method": "Learned potentials made this structure. NEP89 quenched the two films, and PET-MAD relaxed them, and then, with every mass set to 25 u, melted the middle of the stack at 5000 K, held it at 3200 K for 4.5 ps, cooled it to 1400 K in 9 ps and then to 100 K, and relaxed it. r²SCAN at 500 eV (PAW, Γ point, dipole correction) then relaxed it for up to 12 steps, towards 0.12 eV/Å. Atoms tagged 0 stayed where the potentials put them, and those tagged 2 moved as one body. The undoped stacks' and crystalline oxides' values were calculated beforehand in the DFT code, with the same PAW files. A threshold shift is the vacuum step of a blank, which is the same stack with a layer of HfO₂, less this stack's.", "check_against_measurements": "This method missed its check: for six elements, differences between mean shifts were 0.32 V off, where 0.25 was allowed and predicting no change gives 0.44. That supports a large change's direction, and not its size. The other quantities are unchecked. No measured shift was compared for Hg. Measured with Ti alone, in other stacks: about +0.25 V for 1 nm of its oxide (Maeng et al., Applied Physics Letters 96, 082905, 2010).", "limits": "There is no silicon channel, gate metal or fixed charge, and the layer was put at the interface by hand. The potentials have no explicit long-range electrostatics. PET-MAD's energies favour large dipoles more than r²SCAN's do, so it probably exaggerates differences between layers. The slab's free faces can set its gap. The melt's height is fixed by an assumed volume for each oxide, which the added thickness mostly repeats.", "note": "This is one small glass. Its step scatters from glass to glass by 0.6 to 1.2 V, depending on the layer, so only the mean of many is a prediction. A state's shares are as the DFT code divides it among the atoms, and another division would give other shares.", "zero_of_the_shifts": "The blank only adds HfO₂ to HfO₂, which should shift nothing, yet its vacuum step lies 0.26 ± 0.05 V from that of the stack with no layer, for an unknown cause. So the zero of these shifts is unsure by about that much, and those from the blank were mostly more negative than the measured ones.", "threshold_shift_of_all_cells_V": {"mean": -0.39, "standard_error": 0.068, "cells": 112, "mean_from_the_stack_with_no_layer": -0.12}, "r2SCAN": {"vacuum_step_hafnia_less_silica_eV": -0.823, "slab_gap_eV": 2.687, "highest_filled_state_shares": {"O": 0.95, "Si": 0.0, "Hf": 0.05, "Ti": 0.0, "Hg": 0.0}, "lowest_empty_state_shares": {"O": 0.21, "Si": 0.01, "Hf": 0.02, "Ti": 0.77, "Hg": 0.0}, "threshold_shift_V": -0.406, "largest_force_left_eV_per_angstrom": 0.085, "dopants": {"Hg": {"effective_coordination_number": 2.93, "oxygen_bond_angstrom": 2.146, "share_of_its_oxygens_on_Si": 0.14, "share_of_its_oxygens_on_Hf": 0.86}, "Ti": {"effective_coordination_number": 4.36, "oxygen_bond_angstrom": 1.865, "share_of_its_oxygens_on_Si": 0.32, "share_of_its_oxygens_on_Hf": 0.5}}, "Si_O_Si_bridges": 43, "oxygens_on_one_Si": 10, "O_O_bonds": 0}, "structure_from_the_learned_potentials": {"cell_angstrom": [10.5, 10.5, 29.0], "elements": "O Si O O Si Si O O O O O Si O Si O Si O O Si O O O O Si Si O Si O Si O Si O O O Si Si O O Si O O O Si O Si O Si Si Si O O O Si Si O O O Si O O O O O O O Si O O O O O O O O O Hf Hf O O O O O O O O Hf O O O O O O O Hf O O O O O O Hf Hf O O O O Hf O Hf Hf O O O Hf Hf O O O O Hf O O O Hf O Hf O O O Hf Hf Hf O Hf O Hf O Hf Hf Hf Hf O O Hf O O O Ti O O O Ti O Ti O Hg Ti Ti O O Ti O O Hg O O", "tags": "1000001100100110001011011011110010101011100100010011000011100010000010102122111222221221122212122111122111111221111212211121222222222211112211111111111111111111111111", "positions_angstrom": [[8.251, 9.445, 9.692], [5.124, 1.172, 6.282], [5.323, 3.706, 8.62], [8.865, 1.651, 5.984], [7.66, 2.62, 6.503], [10.136, 1.412, 6.954], [7.906, 8.052, 11.917], [3.904, 0.513, 10.383], [8.237, 4.099, 6.251], [4.528, 6.225, 8.626], [8.578, 0.307, 12.648], [8.641, 9.618, 8.111], [7.549, 8.554, 5.26], [2.44, 3.164, 13.847], [1.667, 9.357, 15.619], [0.167, 6.698, 8.646], [8.772, 8.165, 7.409], [3.753, 8.69, 9.086], [2.966, 10.046, 9.444], [9.89, 0.076, 7.833], [8.666, 3.487, 10.306], [5.239, 1.009, 12.805], [0.75, 8.021, 7.849], [0.568, 6.572, 11.661], [1.756, 9.4, 11.949], [2.434, 0.303, 8.145], [7.129, 8.728, 10.664], [5.937, 9.632, 11.328], [2.09, 4.119, 10.938], [3.3, 4.15, 9.922], [5.025, 7.752, 8.67], [9.002, 6.321, 5.441], [6.375, 2.127, 10.392], [10.246, 2.674, 7.983], [9.952, 0.949, 12.057], [6.013, 2.256, 8.816], [9.202, 4.013, 15.082], [3.163, 4.462, 7.222], [9.989, 2.717, 9.676], [1.86, 5.631, 11.442], [10.2, 2.41, 12.747], [3.552, 1.296, 5.901], [1.809, 5.321, 6.92], [1.226, 7.903, 12.397], [9.44, 5.14, 6.469], [1.423, 5.681, 8.473], [2.34, 0.419, 6.535], [7.279, 3.276, 11.176], [8.935, 7.883, 5.801], [7.305, 10.165, 7.387], [1.718, 9.533, 10.337], [7.532, 2.723, 12.716], [4.047, 4.688, 8.614], [1.264, 8.144, 6.3], [5.156, 1.198, 7.919], [0.493, 4.634, 6.2], [6.266, 7.746, 9.707], [4.596, 10.441, 11.757], [9.97, 1.261, 10.433], [9.471, 5.82, 7.947], [0.996, 1.225, 6.13], [10.416, 8.448, 5.396], [10.057, 5.714, 12.617], [2.024, 6.709, 6.054], [6.22, 2.295, 5.791], [6.49, 9.203, 6.339], [7.465, 2.416, 8.107], [5.609, 8.139, 7.194], [10.404, 6.975, 10.219], [2.268, 9.375, 6.013], [0.765, 3.525, 10.253], [5.518, 10.246, 5.604], [4.392, 5.041, 23.69], [8.307, 1.966, 18.901], [6.877, 10.29, 21.923], [8.352, 3.29, 23.31], [8.244, 6.87, 19.98], [3.562, 8.733, 18.477], [1.702, 4.856, 16.779], [1.627, 3.287, 21.924], [4.395, 8.539, 23.687], [6.874, 3.291, 21.927], [9.599, 3.299, 21.722], [4.395, 1.54, 23.687], [3.009, 0.606, 17.138], [5.762, 5.041, 22.217], [4.352, 10.292, 21.73], [2.889, 7.112, 15.715], [4.138, 3.319, 17.213], [1.627, 6.787, 21.926], [1.952, 1.535, 23.737], [9.647, 1.542, 23.676], [4.564, 10.336, 15.361], [0.514, 5.038, 22.209], [5.677, 0.187, 17.887], [7.206, 8.542, 23.738], [1.952, 5.035, 23.739], [5.818, 1.23, 20.118], [2.957, 1.153, 19.677], [0.353, 1.897, 19.964], [4.017, 1.745, 15.821], [0.517, 8.536, 22.207], [4.348, 6.792, 21.732], [5.546, 5.463, 15.253], [5.567, 8.517, 20.104], [5.641, 8.468, 16.373], [3.499, 9.054, 16.486], [2.694, 6.127, 19.017], [9.479, 8.693, 17.88], [0.517, 1.536, 22.206], [7.208, 1.539, 23.737], [5.009, 6.174, 17.601], [8.316, 9.083, 19.565], [7.382, 0.314, 19.085], [1.357, 1.076, 18.441], [1.952, 8.538, 23.738], [1.079, 3.963, 14.347], [6.876, 6.79, 21.928], [1.63, 10.288, 21.921], [3.718, 5.194, 16.325], [9.975, 8.338, 14.34], [10.132, 7.313, 19.314], [9.645, 5.043, 23.683], [9.451, 3.43, 19.627], [9.647, 8.539, 23.678], [8.353, 6.788, 23.311], [4.347, 3.296, 21.732], [9.6, 6.791, 21.722], [7.205, 5.04, 23.74], [3.098, 3.286, 23.316], [8.353, 10.289, 23.308], [5.764, 1.54, 22.216], [9.603, 10.291, 21.722], [3.099, 10.286, 23.313], [7.606, 7.173, 14.696], [6.622, 6.791, 16.407], [8.202, 4.976, 19.982], [4.446, 6.827, 19.497], [3.099, 6.786, 23.316], [5.765, 8.541, 22.215], [4.36, 10.32, 19.54], [5.475, 5.235, 20.112], [7.175, 9.84, 14.403], [0.837, 5.894, 18.468], [6.521, 4.69, 11.423], [6.318, 1.561, 15.271], [8.037, 10.023, 17.119], [0.218, 3.778, 16.299], [3.324, 9.608, 12.433], [2.579, 1.683, 14.444], [3.646, 3.877, 14.688], [9.898, 4.029, 13.469], [0.423, 9.898, 18.318], [6.918, 1.113, 13.528], [9.898, 4.442, 17.809], [6.019, 5.07, 13.329], [6.413, 10.232, 16.11], [8.305, 8.476, 13.68], [7.901, 7.032, 17.922], [0.611, 2.193, 16.916], [1.025, 7.814, 15.252], [0.486, 4.837, 20.106], [0.213, 7.314, 16.826], [4.461, 3.295, 19.382], [2.541, 3.252, 12.241], [0.702, 10.495, 12.484]]}, "structure_after_r2SCAN": {"cell_angstrom": [10.5, 10.5, 29.0], "elements": "O Si O O Si Si O O O O O Si O Si O Si O O Si O O O O Si Si O Si O Si O Si O O O Si Si O O Si O O O Si O Si O Si Si Si O O O Si Si O O O Si O O O O O O O Si O O O O O O O O O Hf Hf O O O O O O O O Hf O O O O O O O Hf O O O O O O Hf Hf O O O O Hf O Hf Hf O O O Hf Hf O O O O Hf O O O Hf O Hf O O O Hf Hf Hf O Hf O Hf O Hf Hf Hf Hf O O Hf O O O Ti O O O Ti O Ti O Hg Ti Ti O O Ti O O Hg O O", "tags": "1000001100100110001011011011110010101011100100010011000011100010000010102122111222221221122212122111122111111221111212211121222222222211112211111111111111111111111111", "positions_angstrom": [[8.228, 9.509, 9.682], [5.124, 1.172, 6.282], [5.323, 3.706, 8.62], [8.865, 1.651, 5.984], [7.66, 2.62, 6.503], [10.136, 1.412, 6.954], [7.896, 8.105, 11.842], [3.874, 0.543, 10.34], [8.237, 4.099, 6.251], [4.528, 6.225, 8.626], [8.526, 0.389, 12.56], [8.641, 9.618, 8.111], [7.549, 8.554, 5.26], [2.235, 3.324, 13.763], [1.538, 9.669, 15.4], [0.167, 6.698, 8.646], [8.772, 8.165, 7.409], [3.753, 8.69, 9.086], [2.955, 10.037, 9.436], [9.89, 0.076, 7.833], [8.652, 3.6, 10.218], [5.176, 1.192, 12.67], [0.75, 8.021, 7.849], [0.513, 6.628, 11.651], [1.732, 9.443, 11.93], [2.434, 0.303, 8.145], [7.095, 8.798, 10.634], [5.906, 9.694, 11.322], [2.041, 4.188, 10.903], [3.281, 4.194, 9.92], [5.025, 7.752, 8.67], [9.002, 6.321, 5.441], [6.408, 2.17, 10.387], [10.246, 2.674, 7.983], [9.928, 1.01, 12.013], [6.013, 2.256, 8.816], [9.004, 4.132, 14.904], [3.163, 4.462, 7.222], [9.967, 2.781, 9.644], [1.815, 5.695, 11.442], [10.205, 2.44, 12.715], [3.552, 1.296, 5.901], [1.809, 5.321, 6.92], [1.185, 7.953, 12.421], [9.44, 5.14, 6.469], [1.423, 5.681, 8.473], [2.34, 0.419, 6.535], [7.266, 3.412, 11.08], [8.935, 7.883, 5.801], [7.305, 10.165, 7.387], [1.71, 9.511, 10.318], [7.627, 2.964, 12.632], [4.047, 4.688, 8.614], [1.264, 8.144, 6.3], [5.156, 1.198, 7.919], [0.493, 4.634, 6.2], [6.253, 7.784, 9.705], [4.563, 10.521, 11.727], [9.938, 1.332, 10.393], [9.471, 5.82, 7.947], [0.996, 1.225, 6.13], [10.416, 8.448, 5.396], [9.929, 5.793, 12.522], [2.024, 6.709, 6.054], [6.22, 2.295, 5.791], [6.49, 9.203, 6.339], [7.465, 2.416, 8.107], [5.609, 8.139, 7.194], [10.396, 7.04, 10.196], [2.268, 9.375, 6.013], [0.716, 3.632, 10.199], [5.518, 10.246, 5.604], [4.122, 5.44, 23.415], [8.07, 2.258, 18.718], [6.606, 10.689, 21.647], [8.081, 3.69, 23.034], [7.987, 7.198, 19.732], [3.357, 9.037, 18.234], [1.503, 5.195, 16.521], [1.356, 3.686, 21.648], [4.124, 8.938, 23.411], [6.603, 3.69, 21.652], [9.329, 3.698, 21.447], [4.124, 1.939, 23.412], [2.905, 0.867, 17.088], [5.491, 5.44, 21.942], [4.082, 10.691, 21.454], [2.74, 7.421, 15.479], [3.934, 3.659, 17.076], [1.356, 7.186, 21.65], [1.682, 1.934, 23.462], [9.376, 1.941, 23.4], [4.419, 10.678, 15.197], [0.243, 5.437, 21.933], [5.507, 0.555, 17.654], [6.936, 8.94, 23.463], [1.681, 5.434, 23.463], [5.546, 1.607, 19.848], [2.682, 1.548, 19.539], [0.086, 2.248, 19.724], [3.854, 2.036, 15.74], [0.246, 8.935, 21.931], [4.078, 7.192, 21.456], [5.341, 5.76, 14.994], [5.325, 8.95, 19.834], [5.487, 8.777, 16.178], [3.363, 9.336, 16.263], [2.476, 6.46, 18.785], [9.298, 9.002, 17.668], [0.246, 1.936, 21.93], [6.937, 1.938, 23.462], [4.785, 6.501, 17.352], [8.101, 9.363, 19.35], [7.157, 0.614, 18.95], [1.131, 1.391, 18.279], [1.682, 8.937, 23.462], [0.878, 4.157, 14.162], [6.605, 7.189, 21.652], [1.359, 10.687, 21.645], [3.524, 5.49, 16.1], [9.844, 8.649, 14.169], [9.905, 7.61, 19.062], [9.375, 5.442, 23.408], [9.2, 3.788, 19.357], [9.376, 8.938, 23.403], [8.082, 7.188, 23.035], [4.077, 3.695, 21.457], [9.329, 7.19, 21.446], [6.934, 5.439, 23.465], [2.827, 3.685, 23.041], [8.083, 10.688, 23.032], [5.494, 1.939, 21.94], [9.332, 10.69, 21.446], [2.829, 10.685, 23.038], [7.474, 7.483, 14.557], [6.421, 7.071, 16.196], [7.958, 5.304, 19.715], [4.208, 7.228, 19.245], [2.828, 7.185, 23.041], [5.494, 8.94, 21.94], [4.089, 10.741, 19.235], [5.292, 5.672, 19.851], [6.997, 10.102, 14.248], [0.626, 6.22, 18.216], [6.434, 4.787, 11.258], [6.252, 1.856, 15.085], [7.87, 10.358, 16.955], [0.051, 4.055, 16.083], [3.301, 9.672, 12.414], [2.368, 1.882, 14.448], [3.462, 4.081, 14.546], [9.635, 4.072, 13.279], [0.241, 10.187, 18.158], [6.844, 1.327, 13.423], [9.689, 4.756, 17.543], [5.874, 5.264, 13.126], [6.268, 10.536, 15.968], [8.192, 8.771, 13.535], [7.709, 7.353, 17.668], [0.515, 2.494, 16.709], [0.906, 8.115, 15.044], [0.25, 5.174, 19.841], [0.06, 7.654, 16.603], [4.157, 3.722, 19.208], [2.451, 3.275, 12.17], [0.676, 10.547, 12.414]]}, "run_times": ["melt and quench of 2 cells with the learned potential PET-MAD, 64 runs (166 atoms): 3,304 to 5,383 s each on 4 vCPUs (AMD EPYC, Intel Xeon).", "r²SCAN relaxation, 123 runs (166 atoms): 114 to 1,283 s each on 16 vCPUs (AMD EPYC, Intel Xeon).", "HSE06 single point, 4 runs (166 atoms): 434 to 530 s each on 16 vCPUs (AMD EPYC)."]}